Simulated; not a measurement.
{"material": "amorphous SiO₂/largely crystalline HfO₂ with an oxide layer of 50% Ba and 50% Li", "family": "dipole layers between amorphous silica and largely crystalline hafnia", "design": {"dopant": "Li", "codopant": "Ba", "share": 50}, "added_cations_1e14_per_cm2": {"Ba": 3.63, "Li": 3.63}, "method": "Learned potentials made this structure. NEP89 quenched the two films, and PET-MAD relaxed them, and then, with every mass set to 25 u, melted the middle of the stack at 5000 K, held it at 3200 K for 4.5 ps, cooled it to 1400 K in 9 ps and then to 100 K, and relaxed it. r²SCAN at 500 eV (PAW, Γ point, dipole correction) then relaxed it for up to 12 steps, towards 0.12 eV/Å. Atoms tagged 0 stayed where the potentials put them, and those tagged 2 moved as one body. The undoped stacks' and crystalline oxides' values were calculated beforehand in the DFT code, with the same PAW files. A threshold shift is the vacuum step of a blank, which is the same stack with a layer of HfO₂, less this stack's.", "check_against_measurements": "This method missed its check: for six elements, differences between mean shifts were 0.32 V off, where 0.25 was allowed and predicting no change gives 0.44. That supports a large change's direction, and not its size. The other quantities are unchecked. No measured shift was compared for Ba. No measured shift was compared for Li.", "limits": "There is no silicon channel, gate metal or fixed charge, and the layer was put at the interface by hand. The potentials have no explicit long-range electrostatics. PET-MAD's energies favour large dipoles more than r²SCAN's do, so it probably exaggerates differences between layers. The slab's free faces can set its gap. The melt's height is fixed by an assumed volume for each oxide, which the added thickness mostly repeats.", "note": "This is one small glass. Its step scatters from glass to glass by 0.6 to 1.2 V, depending on the layer, so only the mean of many is a prediction. A state's shares are as the DFT code divides it among the atoms, and another division would give other shares.", "zero_of_the_shifts": "The blank only adds HfO₂ to HfO₂, which should shift nothing, yet its vacuum step lies 0.26 ± 0.05 V from that of the stack with no layer, for an unknown cause. So the zero of these shifts is unsure by about that much, and those from the blank were mostly more negative than the measured ones.", "threshold_shift_of_all_cells_V": {"mean": -1.158, "standard_error": 0.077, "cells": 126, "mean_from_the_stack_with_no_layer": -0.893}, "r2SCAN": {"vacuum_step_hafnia_less_silica_eV": -0.263, "slab_gap_eV": 3.697, "highest_filled_state_shares": {"Si": 0.0, "O": 0.95, "Hf": 0.03, "Li": 0.0, "Ba": 0.02}, "lowest_empty_state_shares": {"Si": 0.06, "O": 0.54, "Hf": 0.12, "Li": 0.07, "Ba": 0.2}, "threshold_shift_V": -0.589, "largest_force_left_eV_per_angstrom": 0.78, "dopants": {"Ba": {"effective_coordination_number": 5.46, "oxygen_bond_angstrom": 2.706, "share_of_its_oxygens_on_Si": 0.52, "share_of_its_oxygens_on_Hf": 0.62}, "Li": {"effective_coordination_number": 2.9, "oxygen_bond_angstrom": 1.958, "share_of_its_oxygens_on_Si": 0.55, "share_of_its_oxygens_on_Hf": 0.55}}, "Si_O_Si_bridges": 44, "oxygens_on_one_Si": 8, "O_O_bonds": 0}, "structure_from_the_learned_potentials": {"cell_angstrom": [10.5, 10.5, 29.0], "elements": "Si O Si O O O O O O Si O O O O Si Si O Si O Si O O O O Si O Si Si O O Si O O Si Si Si O O O Si O Si O O O Si Si Si Si O O O O O O O O O O O Si Si O O Si O O Si O O O O O O O Hf Hf O O Hf O O O Hf O O Hf O Hf O O Hf O Hf O O Hf Hf O O Hf O O Hf O O O O Hf Hf Hf O O O O O Hf O Hf O O O O O O O O Hf Hf O O O Hf Hf Hf O O O O O O Hf Hf O Li O Li Ba Ba Ba Ba Li O O O O O Li", "tags": "00010100001101010001111001111001111101100101001000011001000111011110001111212111112121212121211111221211212122221112212222211211122122121222122211111111111111", "positions_angstrom": [[9.522, 5.212, 6.695], [1.116, 10.161, 7.906], [8.882, 2.516, 6.688], [3.42, 9.525, 14.438], [2.77, 6.05, 5.863], [8.542, 3.084, 12.83], [8.828, 3.955, 5.911], [6.67, 3.954, 9.261], [2.35, 8.626, 5.981], [1.227, 9.735, 6.316], [3.069, 7.041, 13.818], [9.262, 5.684, 12.758], [7.623, 1.512, 6.421], [4.117, 8.259, 10.323], [9.323, 7.994, 6.635], [3.424, 4.418, 9.396], [2.025, 3.406, 5.6], [4.542, 7.228, 9.146], [2.175, 1.933, 7.651], [2.652, 9.019, 10.455], [8.741, 1.296, 10.854], [1.122, 1.918, 10.001], [2.75, 2.438, 12.219], [5.944, 7.46, 8.327], [6.15, 8.318, 6.947], [2.482, 9.157, 12.053], [8.46, 6.941, 11.954], [10.298, 8.14, 9.677], [2.727, 10.483, 9.738], [8.635, 5.38, 8.063], [1.447, 2.0, 6.194], [7.252, 9.646, 10.89], [5.953, 2.165, 11.248], [7.217, 9.551, 12.53], [9.407, 4.22, 11.998], [1.649, 2.975, 11.209], [1.71, 0.561, 5.473], [4.247, 3.073, 9.612], [5.784, 9.302, 13.236], [3.375, 7.465, 6.431], [9.518, 6.581, 5.853], [8.817, 1.471, 12.49], [7.717, 8.217, 6.527], [4.364, 5.731, 9.786], [3.365, 7.484, 8.056], [2.111, 4.739, 6.576], [2.44, 8.532, 13.555], [8.258, 4.146, 9.038], [6.875, 0.624, 7.588], [3.033, 4.495, 7.872], [9.944, 7.774, 8.141], [10.136, 1.006, 13.253], [0.403, 3.632, 12.06], [5.924, 9.937, 7.04], [8.842, 2.826, 8.286], [9.843, 9.64, 10.107], [4.935, 7.755, 5.976], [0.576, 4.932, 7.075], [10.242, 9.147, 5.947], [1.403, 8.094, 9.948], [8.427, 10.427, 10.035], [5.818, 2.638, 9.758], [5.98, 1.523, 8.58], [9.468, 7.192, 10.692], [5.041, 9.3, 14.726], [8.951, 4.358, 10.472], [8.39, 8.382, 12.853], [1.67, 0.915, 8.803], [10.326, 1.927, 6.316], [8.086, 10.448, 8.433], [2.19, 4.35, 10.421], [5.324, 7.79, 15.257], [4.981, 0.976, 19.827], [6.853, 3.8, 17.808], [1.448, 4.594, 23.522], [3.15, 7.541, 19.328], [8.453, 6.039, 21.992], [8.446, 8.832, 19.785], [8.466, 1.037, 19.862], [10.26, 7.699, 19.322], [7.666, 0.487, 13.13], [1.544, 8.699, 19.154], [6.696, 2.203, 21.516], [10.248, 2.336, 19.278], [1.441, 2.15, 23.46], [10.064, 6.225, 17.916], [3.197, 3.446, 23.099], [1.424, 6.263, 19.81], [6.698, 3.453, 23.103], [1.736, 3.693, 16.183], [4.951, 9.845, 23.519], [3.103, 2.08, 19.394], [10.195, 7.446, 21.502], [5.207, 5.057, 18.076], [9.916, 1.111, 17.674], [9.785, 8.87, 17.651], [8.448, 10.209, 18.286], [5.072, 10.203, 17.976], [6.701, 10.173, 21.706], [8.454, 9.851, 23.517], [6.689, 2.37, 19.364], [3.201, 4.917, 21.707], [5.089, 6.233, 19.804], [6.711, 7.719, 19.444], [10.198, 10.172, 21.695], [0.95, 8.627, 14.13], [3.196, 2.196, 21.511], [4.725, 3.41, 19.102], [4.951, 0.788, 21.997], [10.201, 8.7, 23.085], [1.449, 0.784, 21.984], [10.19, 2.2, 21.505], [3.665, 8.396, 17.332], [4.674, 5.099, 16.052], [8.396, 6.301, 19.909], [8.449, 2.158, 23.468], [4.951, 6.036, 21.996], [6.84, 6.354, 17.834], [3.202, 8.698, 23.089], [6.711, 7.451, 21.51], [3.204, 7.444, 21.506], [3.203, 10.169, 21.698], [4.945, 4.597, 23.527], [6.734, 1.001, 17.912], [4.909, 8.796, 19.506], [1.45, 7.403, 23.455], [3.44, 1.017, 17.675], [1.271, 5.014, 17.656], [8.463, 4.986, 18.395], [8.461, 7.407, 23.467], [6.7, 4.924, 21.713], [6.81, 8.995, 17.763], [8.449, 0.792, 21.99], [1.45, 6.031, 21.988], [3.551, 6.804, 16.0], [4.944, 2.154, 23.473], [8.485, 3.508, 19.744], [4.956, 7.404, 23.465], [8.45, 4.601, 23.524], [10.2, 4.918, 21.703], [1.645, 3.452, 19.027], [6.706, 8.701, 23.095], [10.196, 3.447, 23.095], [1.452, 9.845, 23.51], [6.739, 7.654, 16.47], [5.333, 10.443, 15.81], [4.202, 1.59, 11.53], [4.936, 5.606, 12.492], [3.819, 2.528, 15.526], [10.089, 2.621, 15.406], [1.413, 9.804, 16.841], [10.288, 9.659, 13.17], [1.379, 1.067, 19.868], [1.6, 6.491, 16.152], [9.97, 3.784, 17.693], [3.264, 5.892, 17.99], [6.97, 6.508, 11.684], [0.597, 6.898, 14.697]]}, "structure_after_r2SCAN": {"cell_angstrom": [10.5, 10.5, 29.0], "elements": "Si O Si O O O O O O Si O O O O Si Si O Si O Si O O O O Si O Si Si O O Si O O Si Si Si O O O Si O Si O O O Si Si Si Si O O O O O O O O O O O Si Si O O Si O O Si O O O O O O O Hf Hf O O Hf O O O Hf O O Hf O Hf O O Hf O Hf O O Hf Hf O O Hf O O Hf O O O O Hf Hf Hf O O O O O Hf O Hf O O O O O O O O Hf Hf O O O Hf Hf Hf O O O O O O Hf Hf O Li O Li Ba Ba Ba Ba Li O O O O O Li", "tags": "00010100001101010001111001111001111101100101001000011001000111011110001111212111112121212121211111221211212122221112212222211211122122121222122211111111111111", "positions_angstrom": [[9.522, 5.212, 6.695], [1.116, 10.161, 7.906], [8.882, 2.516, 6.688], [3.63, 8.945, 14.226], [2.77, 6.05, 5.863], [8.564, 2.888, 12.822], [8.828, 3.955, 5.911], [6.67, 3.954, 9.261], [2.35, 8.626, 5.981], [1.227, 9.735, 6.316], [3.294, 6.605, 13.289], [9.1, 5.531, 12.712], [7.623, 1.512, 6.421], [4.169, 8.342, 10.249], [9.323, 7.994, 6.635], [3.406, 4.427, 9.404], [2.025, 3.406, 5.6], [4.542, 7.228, 9.146], [2.175, 1.933, 7.651], [2.679, 9.005, 10.42], [8.706, 1.246, 10.795], [1.013, 1.91, 9.929], [2.615, 2.273, 12.144], [5.944, 7.46, 8.327], [6.15, 8.318, 6.947], [2.387, 8.99, 12.0], [8.537, 6.842, 11.815], [10.402, 8.107, 9.653], [2.718, 10.522, 9.777], [8.635, 5.38, 8.063], [1.447, 2.0, 6.194], [7.369, 9.493, 10.707], [5.862, 2.262, 11.28], [7.261, 9.365, 12.32], [9.349, 4.082, 12.007], [1.581, 2.923, 11.128], [1.71, 0.561, 5.473], [4.232, 3.072, 9.578], [5.756, 9.004, 12.721], [3.375, 7.465, 6.431], [9.518, 6.581, 5.853], [8.788, 1.278, 12.442], [7.717, 8.217, 6.527], [4.33, 5.737, 9.782], [3.365, 7.484, 8.056], [2.111, 4.739, 6.576], [2.535, 8.037, 13.346], [8.258, 4.146, 9.038], [6.875, 0.624, 7.588], [3.033, 4.495, 7.872], [9.944, 7.774, 8.141], [10.121, 0.646, 13.037], [0.378, 3.556, 12.063], [5.924, 9.937, 7.04], [8.842, 2.826, 8.286], [9.943, 9.612, 10.055], [4.935, 7.755, 5.976], [0.576, 4.932, 7.075], [10.242, 9.147, 5.947], [1.507, 8.066, 9.788], [8.521, 10.37, 9.975], [5.805, 2.646, 9.747], [5.98, 1.523, 8.58], [9.726, 7.098, 10.719], [5.253, 8.667, 14.244], [8.964, 4.25, 10.465], [8.435, 8.253, 12.747], [1.67, 0.915, 8.803], [10.326, 1.927, 6.316], [8.086, 10.448, 8.433], [2.137, 4.286, 10.378], [5.67, 7.13, 14.509], [5.589, 0.235, 19.157], [7.405, 3.042, 17.047], [2.045, 3.779, 22.8], [3.744, 6.836, 18.682], [9.05, 5.224, 21.27], [9.05, 8.06, 19.07], [9.025, 0.251, 19.162], [10.801, 6.93, 18.626], [7.562, 0.328, 12.987], [2.089, 7.919, 18.574], [7.293, 1.388, 20.794], [10.811, 1.564, 18.603], [2.038, 1.336, 22.738], [10.624, 5.516, 17.166], [3.794, 2.632, 22.376], [1.992, 5.445, 19.06], [7.295, 2.638, 22.381], [3.002, 2.717, 16.219], [5.548, 9.03, 22.797], [3.649, 1.442, 18.691], [10.792, 6.631, 20.779], [5.806, 4.363, 17.35], [10.438, 0.382, 17.003], [10.367, 8.092, 16.906], [9.019, 9.464, 17.56], [5.652, 9.444, 17.434], [7.298, 9.358, 20.984], [9.051, 9.036, 22.795], [7.262, 1.621, 18.657], [3.798, 4.102, 20.985], [5.736, 5.439, 19.097], [7.336, 6.923, 18.733], [10.794, 9.358, 20.973], [1.128, 8.116, 14.101], [3.793, 1.381, 20.789], [5.318, 2.671, 18.343], [5.548, -0.027, 21.275], [10.798, 7.885, 22.363], [2.046, -0.03, 21.262], [10.786, 1.385, 20.783], [4.174, 7.696, 16.734], [5.274, 4.57, 15.315], [8.99, 5.486, 19.162], [9.046, 1.343, 22.746], [5.548, 5.221, 21.273], [7.444, 5.61, 17.074], [3.799, 7.884, 22.367], [7.308, 6.636, 20.788], [3.801, 6.63, 20.784], [3.8, 9.354, 20.976], [5.542, 3.782, 22.805], [7.296, 0.264, 17.215], [5.517, 8.001, 18.9], [2.047, 6.588, 22.732], [4.108, 0.292, 17.073], [1.945, 4.245, 17.282], [9.067, 4.196, 17.602], [9.057, 6.592, 22.745], [7.297, 4.109, 20.991], [7.365, 8.234, 17.088], [9.046, -0.023, 21.268], [2.047, 5.216, 21.266], [3.946, 6.114, 15.421], [5.541, 1.339, 22.75], [9.065, 2.743, 18.966], [5.553, 6.589, 22.743], [9.047, 3.787, 22.802], [10.796, 4.103, 20.981], [2.084, 2.756, 18.762], [7.303, 7.886, 22.373], [10.793, 2.632, 22.372], [2.049, 9.03, 22.787], [7.163, 6.95, 15.718], [5.832, 9.688, 15.31], [4.052, 1.509, 11.308], [5.438, 5.146, 12.384], [5.163, 1.757, 15.147], [11.594, 2.297, 14.517], [2.006, 9.43, 16.504], [10.384, 9.25, 13.196], [1.989, 0.25, 19.081], [2.101, 5.422, 15.511], [10.685, 3.046, 16.957], [3.892, 5.229, 17.367], [7.091, 6.518, 11.276], [0.52, 6.796, 15.49]]}, "run_times": ["melt and quench of 2 cells with the learned potential PET-MAD, 64 runs (158 atoms): 1,966 to 4,964 s each on 4 vCPUs (AMD EPYC, Intel Xeon).", "r²SCAN relaxation, 126 runs (158 atoms): 101 to 1,729 s each on 16 vCPUs (AMD EPYC, Intel Xeon).", "HSE06 single point, 4 runs (158 atoms): 410 to 620 s each on 16 vCPUs (AMD EPYC)."]}